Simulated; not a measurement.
{"formula": "La3Ni2Zn4", "space_group": "C2/m", "property": "relaxed structure and formation energy", "method": {"name": "r²SCAN", "program": "dft", "known_error": "On alloys and other crystals with few anions or none in our tests, it missed measured formation enthalpies by 0.05 eV per atom and volumes by 1.5% on average. Its competing phases and elements may have used any of our builds. Put on one zero, their energies agreed within 0.13 meV per atom in nine of ten, but about one magnetic run in fifty ended in another state."}, "notes": ["A learned potential took the relaxation's first steps, and DFT finished it. No distortion of lower symmetry was looked for, except any that an order of spins or orbitals brings, so the crystal may be unstable against one.", "The hull is built from a list of measured and predicted phases of these elements, in the same method. Most of those were relaxed by a learned potential and then loosely by DFT, which in a few left the potential's cell as it was.", "In our tests the cohesive energies of 22 transition metals missed by 0.4 eV per atom on average, and a compound carries its elements' errors in proportion.", "The states at the Fermi level are averaged over about 0.1 eV.", "A label such as La1 counts that element's sites, in the structure's order.", "The formation energy is relative to double hcp La, ferromagnetic fcc Ni and hcp Zn.", "Our list of phases has no other structure of this formula, so none was compared."], "values": {"formation_energy_eV_per_atom": -0.339, "energy_above_hull_meV_per_atom": 36, "cohesive_energy_eV_per_atom": 3.34, "band_gap_eV": 0.0, "states_at_fermi_level_per_eV_per_atom": 0.7, "unenhanced_sommerfeld_coefficient_mJ_per_K2_per_mol_of_atoms": 1.64, "density_g_per_cm3": 6.85, "volume_Å3_per_atom": 21.44, "magnetic_order": "none", "dimensions_of_bonding": 3, "is_polar": false, "nearest_neighbours_Å": {"Ni–Zn": 2.51, "La–Zn": 3.05, "La–Ni": 3.06}, "neighbours": {"La1": "8 Zn (2 at 3.05, 4 at 3.18 and 2 at 3.33 Å), 4 Ni at 3.10 Å and 2 La at 3.85 Å", "La2": "4 Ni (1 at 3.06, 2 at 3.16 and 1 at 3.42 Å), 8 Zn at 3.17 to 3.32 Å and 2 La at 3.85 and 3.93 Å", "Ni": "3 Zn at 2.51 Å and 6 La at 3.06 to 3.42 Å", "Zn1": "2 Ni at 2.51 Å, 1 Zn at 2.63 Å and 6 La at 3.05 to 3.23 Å", "Zn2": "1 Ni at 2.51 Å, 2 Zn at 2.57 Å and 6 La (4 at 3.18, 1 at 3.32 and 1 at 3.33 Å)"}, "lowest_mixture_of_other_formulas": [{"formula": "LaNiZn2", "space_group": "Cmcm", "share_of_atoms": 0.585, "formation_energy_eV_per_atom": -0.406, "structure_is_by_analogy": true}, {"formula": "La11Ni4Zn9", "space_group": "Cmmm", "share_of_atoms": 0.39, "formation_energy_eV_per_atom": -0.332, "structure_is_from": "Alexandria"}, {"formula": "La3Ni4Zn2", "space_group": "C2/m", "share_of_atoms": 0.024, "formation_energy_eV_per_atom": -0.342, "structure_is_from": "OQMD"}], "energy_above_that_mixture_meV_per_atom": 36}, "structure": {"cell": {"a": 11.174, "b": 4.316, "c": 8.473, "beta": 109.17}, "sites": [["La", "2a", 0, 0, 0], ["La", "4i", 0.3243, 0, 0.3475], ["Ni", "4i", 0.3933, 0, 0.7281], ["Zn", "4i", 0.0457, 0, 0.3756], ["Zn", "4i", 0.2803, 0, 0.9404]], "relaxed_in": "r²SCAN", "before_relaxation": {"source": "a calculated one from the Alexandria database", "space_group": "C2/m", "cell": {"a": 11.087, "b": 4.376, "c": 8.586, "beta": 110.36}, "sites": [["La", "2a", 0, 0, 0], ["La", "4i", 0.3234, 0, 0.3485], ["Ni", "4i", 0.3939, 0, 0.7287], ["Zn", "4i", 0.0431, 0, 0.374], ["Zn", "4i", 0.2796, 0, 0.9403]]}}, "notes_on_the_results": {"notes": ["The relaxed crystal is itself among the listed phases, one from Alexandria.", "No lower state came from starting with parallel spins."]}, "run_times": {"relaxation_and_ground_state": ["The learned potential PET-OMat, first guess at the structure, which DFT may not use (9 atoms): 9 s on 4 vCPUs (Intel Xeon).", "r²SCAN single point, 2 runs (9 atoms): 13 s (192 k-points, light settings) and 21 s (60 k-points, spin-polarised) on 4 vCPUs (AMD EPYC).", "r²SCAN single point, 3 runs (9 atoms): from 12 s (192 k-points, spin-polarised, light settings) to 15 s (480 k-points) on 16 vCPUs (AMD EPYC), summing to 40 s.", "r²SCAN relaxation (9 atoms, 240 k-points, 7 steps): 15 s on 16 vCPUs (AMD EPYC).", "r²SCAN single point with band energies (9 atoms, 240 k-points, bands at 314 k-points): 17 s on 16 vCPUs (AMD EPYC).", "Together these used 22 vCPU-minutes."]}}